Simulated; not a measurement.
{"formula": "BaAg2SiSe2S2", "space_group": "C2", "property": "second-order optical susceptibility", "method": {"name": "r²SCAN perturbation theory to third order, for the electrons at low frequency with the ions held, on the structure from r²SCAN+rVV10", "program": "The DFT code, with our own scripts for the figures over directions", "known_error": "In our tests on CdTe, ZnGeP₂, GaAs and ZnO, whose gaps in r²SCAN are under 1.5 eV, the largest entries were 1.2, 1.2, 1.35 and 3.2 times those measured with infrared light (ZnO's by Zu et al., arXiv:2304.14532), and a smaller entry was far rougher."}, "notes": ["The response has local fields but no excitons, and keeps r²SCAN's own gap, which is about 1.0 eV on its k-mesh, though a mesh can miss the band edges.", "d is half of χ⁽²⁾, in Voigt's notation with x along a, y along b and z normal to both. Symmetry, and Kleinman's at low frequency, gives the entries that aren't listed, and all change sign in the inverted crystal.", "A powder's d is Kurtz and Perry's root mean square over orientations, which ignores phase matching. The largest d is a size, without its sign.", "The remaining notes are on the crystal's structure and ground state.", "r²SCAN+rVV10 puts Cu's and Ag's filled d levels too high, so such a compound's gap is typically 0.6 to 1.1 eV too narrow, and can close."], "values": {"powder_d_pm_per_V": 7.6, "largest_d_with_pump_and_harmonic_polarised_alike_pm_per_V": 12.3, "light_polarised_for_that_d": "at θ = 86° from z and φ = 51° from x", "d_pm_per_V": {"d22": -10.6, "d16": -7.81, "d23": 5.57, "d14": -1.37}, "refractive_indices_for_light_polarised": {"at θ = 63° from z and φ = 0° from x": 2.368, "at θ = 27° from z and φ = 180° from x": 2.514, "along b": 2.57}, "miller_ratio_pm_per_V": 0.055}, "structure": {"cell": {"a": 10.534, "b": 6.846, "c": 7.009, "beta": 130.06}, "sites": [["Ag", "4c", 0.197, 0, 0.6848], ["Ba", "2a", 0, 0.0231, 0], ["Si", "2b", 0, 0.4932, 0.5], ["Se", "4c", 0.1475, 0.6894, 0.8432], ["S", "4c", 0.1583, 0.3188, 0.48]], "relaxed_in": "r²SCAN+rVV10", "starting_structure": "a calculated one from the Open Quantum Materials Database"}, "ground_state": {"method": "r²SCAN+rVV10", "program": "dft", "energy_above_hull_meV_per_atom": 12, "magnetic_order": "none"}, "notes_on_the_results": {"notes": ["Miller's ratio is the powder's d over the cube of the mean linear susceptibility. The run bounds its own numerical error at 0.06 pm/V in an entry of d."]}, "run_times": {"this_property": ["r²SCAN DFPT Raman tensors and χ⁽²⁾ with their ground state (8 atoms, 4×4×4 k-mesh, 294-point k-mesh for the density and further k-points of its own for the field's response): 5.6 min on 16 vCPUs (Intel Xeon)."]}}